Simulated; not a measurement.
{"formula": "AgAs2O6", "space_group": "C2/c", "property": "altermagnetism and spin splitting", "method": {"name": "r²SCAN", "program": "dft", "known_error": "Its classing of a given order agreed with a second analysis for all 137 antiferromagnets in our tests, so it is as sure as the calculated order and structure."}, "notes": ["The remaining notes are on the crystal's structure and ground state.", "r²SCAN can choose the wrong magnetic order, or give one to a crystal that really has none."], "caution": "The crystal's structure or ground state is in some doubt; see the notes after the results.", "structure": {"cell": {"a": 11.279, "b": 9.095, "c": 5.293, "beta": 109.81}, "sites": [["Ag", "4e", 0, 0.1248, 0.25], ["As", "8f", 0.2298, 0.4015, 0.241], ["O", "8f", 0.113, 0.0833, 0.6537], ["O", "8f", 0.1625, 0.497, 0.4467], ["O", "8f", 0.1704, 0.2352, 0.1939]], "relaxed_in": "r²SCAN", "starting_structure": "a calculated one from the Alexandria database"}, "values": {"is_altermagnet": false, "largest_spin_moment_within_a_sphere_μB": 0.45}, "ground_state": {"method": "r²SCAN", "program": "dft", "energy_above_hull_meV_per_atom": 84, "magnetic_order": "antiferromagnetic"}, "notes_on_the_results": {"notes": ["In the calculated order, spins are opposed in all of the Ag–Ag pairs at 3.49 Å. The real crystal's pattern can be another.", "It isn't an altermagnet, since a translation takes one spin's atoms to the other's, which makes the two spins' bands the same at every k-point. None of the orders that were searched is one.", "The remaining notes are on the crystal's structure and ground state.", "Started from a learned potential's guess instead, DFT relaxes the crystal into another form, with space group C2/c and 14.12 Å³ per atom, which is 9 meV per atom lower.", "The crystal lies 84 meV per atom above another structure of this formula, one from our own calculations in space group C2/c too but with its atoms arranged differently.", "Without a U, the gap in r²SCAN of a compound with moments on an open d shell can be several times too narrow."]}}